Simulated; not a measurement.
{"material": "GaN with Er on 33.3% of the cation sites, stress-free", "wanted": "its permittivity, stiffness and piezoelectric constants", "series": ["GaN with 16 X on cation sites, in a cell of 48 formula units, stress-free: the element X changes", "GaN with n Er on cation sites, in a cell of 48 formula units, stress-free: the number n changes"], "method": "Plane-wave PAW DFT in our DFT code, at 0 K, in a neutral periodic cell of 48 formula units, Ga32Er16N48, with a smooth cutoff centred at 570 eV (510 in HSE06). Structures were searched with the learned potential PET-MAD, and relaxed on the forces of r²SCAN+rVV10. The cations are in one fixed quasi-random arrangement. The cell's a and c are relaxed, and it keeps its hexagonal shape. The 4f shell of Er is held in the core. Values in r²SCAN, PBEsol, LDA and HSE06 are each relaxed again in that functional, on its own lattice. Gaps are between the last filled and the first empty level on four k-points that include Γ, after a search for lower electronic states. Optical permittivities and Born charges are by perturbation theory, on k-points that our DFT code refines. The ions' harmonic response, the stiffness and the Berry phases are by finite differences on a shifted 2×2×2 k-mesh, and in HSE06 on those four points.", "definitions": "Permittivities are relative and at fixed strain, stiffnesses are at fixed field, and piezoelectric constants are the proper ones. All are those of one domain, with no part from moving walls, hopping defects or a change of phase. Axis 3 is c, from a cation to the anion that it bonds along c, and the tensors are averaged about it. d33f = e33/C33 and e31f = e31 − e33·C13/C33 are a clamped film's, kt² = e33²/(e33² + ε₀·ε33·C33), and the sound speed is the longitudinal one at open circuit. The effective polar frequency is that at which one vibration with all the Born charges' strength would give the ions' part of the permittivity. The shifts are means along axis 3, for a field or a strain along it, and linearity is tested only there. Coordinations are Hoppe's effective ones.", "known_errors": ["Mean errors of r²SCAN+rVV10 against measurements at room temperature, with marks that were set beforehand: undoped wurtzites' stiffness, 5% on 15 values (mark 10%); undoped wurtzites' piezoelectric constants, 17% on 6 values (mark 20%); undoped wurtzites' static permittivity, 8% on 5 values (mark 15%); d33 in wurtzite alloys other than AlScN, 57% on 4 values (mark 30%), which misses; their gain in d33, 37% on 6 changes with doping (mark 50%); wurtzites' optical permittivity, 12% on 11 values (mark 10%) and 37% on 5 changes with doping (mark 50%), which misses.", "For GaN alone, the sizes were off by these amounts: static permittivity +0 to +1% (2 values); stiffness −2 to +5% (5 values); optical permittivity +1% (1 value).", "Most alloys' measured values are films' or resonators', and laboratories differ by up to about half, so that error may not all be the method's. Strained films, GaN's piezoelectric constants and hosts other than AlN, GaN and ZnO weren't checked against measurements.", "Against denser k-meshes, in three alloys, the semilocal permittivities, stiffnesses and e33 moved by 0.2% at most, and the shears' e by under 2%.", "In 8 polar cells VASP, along our DFT code's patterns of shifts, differed on average by 12.6% in the ions' part of ε33, 1.2% in e33 and 0.3% in C33.", "In 12 nitride alloys, the standard deviation between two or three quasi-random arrangements was 0 to 8% in e33, 1 to 12% in d33f and 0 to 5% in ε33."], "phases": {"wurtzite": {"static_permittivity_33": {"r²SCAN+rVV10": 13.89, "r²SCAN": 13.96, "PBEsol": 14.63, "LDA": 14.19, "HSE06": 13.61}, "static_permittivity_11": {"r²SCAN+rVV10": 10.98, "r²SCAN": 11.05, "PBEsol": 11.56, "LDA": 11.24, "HSE06": 10.63}, "optical_permittivity_33": {"r²SCAN+rVV10": 6.04, "r²SCAN": 6.01, "PBEsol": 6.61, "LDA": 6.49, "HSE06": 5.63}, "optical_permittivity_11": {"r²SCAN+rVV10": 5.95, "r²SCAN": 5.92, "PBEsol": 6.48, "LDA": 6.39, "HSE06": 5.54}, "e33_C_per_m2": {"r²SCAN+rVV10": 1.8, "r²SCAN": 1.72, "PBEsol": 1.79, "LDA": 1.87, "HSE06": 1.74}, "e31_C_per_m2": {"r²SCAN+rVV10": -0.63, "r²SCAN": -0.59, "PBEsol": -0.6, "LDA": -0.64, "HSE06": -0.6}, "e15_C_per_m2": {"r²SCAN+rVV10": -0.33, "r²SCAN": -0.3, "PBEsol": -0.31, "LDA": -0.33, "HSE06": -0.3}, "d33_pm_per_V": {"r²SCAN+rVV10": 15.3, "r²SCAN": 14.3, "PBEsol": 16.3, "LDA": 16.5, "HSE06": 14.3}, "d31_pm_per_V": {"r²SCAN+rVV10": -6.6, "r²SCAN": -6.1, "PBEsol": -6.9, "LDA": -7.0, "HSE06": -6.0}, "d15_pm_per_V": {"r²SCAN+rVV10": -5.1, "r²SCAN": -4.6, "PBEsol": -5.0, "LDA": -5.2, "HSE06": -4.4}, "d33f_pm_per_V": {"r²SCAN+rVV10": 8.16, "r²SCAN": 7.82, "PBEsol": 8.66, "LDA": 8.53, "HSE06": 7.94}, "e31f_C_per_m2": {"r²SCAN+rVV10": -1.61, "r²SCAN": -1.5, "PBEsol": -1.59, "LDA": -1.7, "HSE06": -1.52}, "thickness_coupling_kt2_percent": {"r²SCAN+rVV10": 10.7, "r²SCAN": 9.8, "PBEsol": 10.7, "LDA": 11.3, "HSE06": 10.3}, "C33_GPa": {"r²SCAN+rVV10": 221, "r²SCAN": 220, "PBEsol": 207, "LDA": 220, "HSE06": 220}, "C11_GPa": {"r²SCAN+rVV10": 245, "r²SCAN": 243, "PBEsol": 234, "LDA": 248, "HSE06": 248}, "C12_GPa": {"r²SCAN+rVV10": 131, "r²SCAN": 126, "PBEsol": 125, "LDA": 135, "HSE06": 126}, "C13_GPa": {"r²SCAN+rVV10": 120, "r²SCAN": 116, "PBEsol": 115, "LDA": 124, "HSE06": 116}, "C44_GPa": {"r²SCAN+rVV10": 65, "r²SCAN": 66, "PBEsol": 62, "LDA": 64, "HSE06": 69}, "sound_speed_along_c_km_per_s": {"r²SCAN+rVV10": 5.79, "r²SCAN": 5.77, "PBEsol": 5.61, "LDA": 5.72, "HSE06": 5.8}, "gap_eV": {"r²SCAN+rVV10": 2.31, "r²SCAN": 2.32, "PBEsol": 1.88, "LDA": 2.06, "HSE06": 3.04}, "lattice_constants_A": {"r²SCAN+rVV10": [3.383, 5.287], "r²SCAN": [3.39, 5.306], "PBEsol": [3.384, 5.289], "LDA": [3.352, 5.238], "HSE06": [3.394, 5.304]}, "what_explains_them_in_r²SCAN+rVV10": {"c_over_a": 1.563, "mean_u": 0.3887, "least_and_most_buckling_of_a_column_A": [0.35, 0.72], "volume_per_cation_site_A3": 26.19, "density_g_per_cm3": 7.369, "by_element": {"Ga": {"coordination": 4.0, "bond_A": 1.971, "bader_charge_e": 1.62, "born_charge_11_33_e": [2.72, 2.79], "shift_against_N_pm_per_MV_per_cm": 0.3, "shift_against_N_pm_per_percent_of_strain": 0.8}, "Er": {"coordination": 4.0, "bond_A": 2.211, "bader_charge_e": 1.91, "born_charge_11_33_e": [3.0, 3.32], "shift_against_N_pm_per_MV_per_cm": 0.51, "shift_against_N_pm_per_percent_of_strain": 2.51}, "N": {"coordination": 3.6, "bond_A": 2.018, "bader_charge_e": -1.72, "born_charge_11_33_e": [-2.81, -2.97]}}, "largest_shear_stress_that_the_held_shape_leaves_GPa": 0.8, "effective_polar_frequency_11_33_per_cm": [495, 417], "ions'_part_of_the_permittivity_33": {"linear": 7.86, "between fields of ±1 MV/cm": 7.86}, "with_the_ions_clamped": {"e33_C_per_m2": -0.81, "C33_GPa": 345}, "ions'_part_of_e33_C_per_m2": {"linear": 2.61, "between strains of ±0.5%": 2.61}}}}, "changes": {"from": "GaN, stress-free", "the wurtzite phase's static permittivity along c": {"r²SCAN+rVV10": 3.35, "r²SCAN": 3.33, "PBEsol": 3.44, "LDA": 3.49, "HSE06": 3.33, "methods_agree_on_the_sign": "yes"}, "the wurtzite phase's e33, in C/m²": {"r²SCAN+rVV10": 1.01, "r²SCAN": 0.99, "PBEsol": 1.04, "LDA": 1.06, "HSE06": 0.97, "methods_agree_on_the_sign": "yes"}, "the wurtzite phase's d33 with its plane clamped, in pm/V": {"r²SCAN+rVV10": 6.2, "r²SCAN": 6.0, "PBEsol": 6.7, "LDA": 6.55, "HSE06": 6.02, "methods_agree_on_the_sign": "yes"}, "the wurtzite phase's thickness coupling kt², in %": {"r²SCAN+rVV10": 9.1, "r²SCAN": 8.4, "PBEsol": 9.2, "LDA": 9.6, "HSE06": 8.7, "methods_agree_on_the_sign": "yes"}, "the wurtzite phase's C33, in GPa": {"r²SCAN+rVV10": -183, "r²SCAN": -179, "PBEsol": -175, "LDA": -189, "HSE06": -181, "methods_agree_on_the_sign": "yes"}}, "r²SCAN+rVV10_structure_of_the_wurtzite_phase": {"cell_A": [[10.148, 0.0, 0.0], [0.0, 11.717, 0.0], [0.0, 0.0, 10.574]], "fractional_positions": {"Ga": "0.9988 0.0144 0.9972; 0.1680 0.2413 0.9993; 0.9975 0.1578 0.2496; 0.9920 0.0102 0.5037; 0.1476 0.2564 0.5021; 0.9928 0.1715 0.7511; 0.1629 0.4128 0.7528; 0.9903 0.6714 0.2616; 0.1534 0.9269 0.2603; 0.9880 0.4944 0.5132; 0.9933 0.6707 0.7437; 0.1579 0.9213 0.7501; 0.3331 0.1693 0.2652; 0.5096 0.4052 0.2617; 0.5153 0.2479 0.4990; 0.3386 0.4947 0.0109; 0.5020 0.7460 0.9964; 0.5174 0.9203 0.2603; 0.5162 0.7495 0.5067; 0.5067 0.9100 0.7439; 0.8315 0.2455 0.9958; 0.6735 0.1587 0.2616; 0.6782 0.9959 0.5044; 0.8325 0.2482 0.5059; 0.6762 0.1625 0.7444; 0.8300 0.4123 0.7493; 0.6552 0.4981 0.9972; 0.8406 0.9211 0.2598; 0.6810 0.5019 0.5076; 0.8292 0.7509 0.5089; 0.6744 0.6690 0.7479; 0.8416 0.9242 0.7446", "Er": "0.1567 0.4068 0.2351; 0.9931 0.4939 0.9748; 0.1489 0.7594 0.0099; 0.1548 0.7549 0.4896; 0.3336 0.9966 0.0129; 0.5038 0.2565 0.0088; 0.3414 0.0003 0.4781; 0.3266 0.1621 0.7335; 0.5091 0.4168 0.7383; 0.3427 0.6731 0.2366; 0.3319 0.4919 0.4843; 0.3333 0.6704 0.7567; 0.6704 0.0005 0.9958; 0.8298 0.4098 0.2500; 0.8253 0.7576 0.9884; 0.6732 0.6689 0.2512", "N": "0.9974 0.0016 0.1873; 0.1662 0.2221 0.1860; 0.9915 0.1690 0.4379; 0.1364 0.4126 0.4418; 0.9999 0.0104 0.6886; 0.1412 0.2586 0.6867; 0.9994 0.1758 0.9384; 0.1850 0.4043 0.9497; 0.9911 0.5218 0.1815; 0.1512 0.7619 0.2258; 0.9741 0.6526 0.4477; 0.1437 0.9359 0.4398; 0.9971 0.4992 0.7066; 0.1496 0.7594 0.7027; 0.9926 0.6686 0.9234; 0.1510 0.9341 0.9348; 0.3396 0.0005 0.2326; 0.5051 0.2403 0.2194; 0.3292 0.1932 0.4539; 0.5285 0.4095 0.4500; 0.3337 0.9765 0.6913; 0.5191 0.2360 0.6828; 0.3278 0.1691 0.9413; 0.4937 0.4306 0.9427; 0.3496 0.4829 0.2068; 0.5132 0.7745 0.1775; 0.3522 0.6781 0.4496; 0.5313 0.9055 0.4422; 0.3156 0.4925 0.6910; 0.5208 0.7514 0.6890; 0.3333 0.6606 0.9772; 0.5000 0.8982 0.9265; 0.6755 0.0012 0.2071; 0.8343 0.2295 0.1830; 0.6747 0.1602 0.4468; 0.8324 0.4107 0.4596; 0.6727 0.9984 0.6924; 0.8331 0.2495 0.6908; 0.6771 0.1730 0.9271; 0.8055 0.4044 0.9369; 0.6505 0.4904 0.1822; 0.8491 0.7659 0.1965; 0.6733 0.6639 0.4576; 0.8393 0.9162 0.4480; 0.6902 0.5121 0.6896; 0.8340 0.7578 0.6966; 0.6502 0.6553 0.9352; 0.8526 0.9333 0.9262"}}, "run_times": ["one phase's search with PET-MAD, and its r²SCAN+rVV10 relaxations in our DFT code (96 atoms): 201 s on 4 vCPUs (AMD EPYC).", "one phase's search with PET-MAD, and its r²SCAN+rVV10 relaxations in our DFT code (96 atoms): 161 s on 8 vCPUs (AMD EPYC).", "r²SCAN+rVV10 relaxations and responses to fields and strains, for 1 phase, in our DFT code (96 atoms): 142 s on one H200.", "the phases relaxed again in r²SCAN, in our DFT code, with steps from PET-MAD (96 atoms): 59 s on 4 vCPUs (AMD EPYC).", "r²SCAN relaxations and responses to fields and strains, for 1 phase, in our DFT code (96 atoms): 100 s on one H100.", "the phases relaxed again in PBEsol, in our DFT code, with steps from PET-MAD (96 atoms): 62 s on 4 vCPUs (AMD EPYC).", "PBEsol relaxations and responses to fields and strains, for 1 phase, in our DFT code (96 atoms): 101 s on one H200.", "the phases relaxed again in LDA, in our DFT code, with steps from PET-MAD (96 atoms): 58 s on 4 vCPUs (AMD EPYC).", "LDA relaxations and responses to fields and strains, for 1 phase, in our DFT code (96 atoms): 67 s on one H100.", "HSE06 relaxations and responses to fields and strains, for 1 phase, in our DFT code (96 atoms): 286 s on one H100."]}